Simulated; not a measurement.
{"formula": "K3Na3CrBr8", "space_group": "C2/m", "property": "effective masses", "method": {"name": "r²SCAN+U+rVV10 without spin–orbit coupling or phonons, as the bare bands' conductivity masses, averaged over each edge's carriers at 300 K", "program": "The DFT code and BoltzTraP2 26.3.1"}, "notes": ["A carrier's mass is the harmonic mean over directions.", "The distance to the next band is the least at one k-point, among the states within 0.1 eV of the edge.", "A density-of-states mass is that of one band with both spins which would hold as many carriers.", "The moments are held in their order, which a real crystal may have lost at 300 K. Another order, even of nearly the same energy, can halve or double a heavy mass.", "Values are capped at 50 mₑ. A heavier mass is only rough, and the interpolation's noise can make it far too light.", "These masses can depend strongly on the U, and with the same U two codes differed by a quarter in one of our tests. Real carriers in such a crystal may hop as small polarons, which are left out.", "Coordinates of k are in the reciprocal axes of the conventional cell.", "The remaining notes are on the crystal's structure and ground state.", "In our tests on five chlorides and bromides, the gap in r²SCAN with a U was up to 1.5 eV too narrow.", "r²SCAN+U+rVV10 can choose the wrong magnetic order, or give one to a crystal that really has none.", "With a U, an order of the d orbitals can distort a crystal far more than it really does."], "caution": "Some of these results are doubtful; see the notes after them.", "structure": {"cell": {"a": 14.835, "b": 8.435, "c": 8.913, "beta": 123.75}, "sites": [["K", "2a", 0, 0, 0], ["K", "4e", 0.25, 0.25, 0], ["Na", "2d", 0, 0.5, 0.5], ["Na", "4f", 0.25, 0.25, 0.5], ["Cr", "2c", 0, 0, 0.5], ["Br", "4i", 0.2454, 0, 0.7253], ["Br", "4i", 0.2599, 0, 0.2785], ["Br", "8j", 0.0077, 0.2202, 0.3034]], "relaxed_in": "r²SCAN+U+rVV10 (U = 1 eV on Cr)", "starting_structure": "a calculated one from the Alexandria database"}, "values": {"electron_mass_mₑ": 5.2, "electron_masses_by_direction_mₑ": {"along b": 2.5, "along c": 5.8, "normal to the bc plane": "over 50"}, "electron_density_of_states_mass_mₑ": 4.2, "effective_density_of_conduction_states_at_300_K_per_cm3": 2.1e+20, "conduction_bottom_at": "near k = (0.01, 0.51, −0.49)", "distance_to_the_next_conduction_band_of_its_spin_eV": 2.09, "distance_to_the_conduction_bottom_of_the_other_spin_eV": 1.81, "hole_mass_mₑ": 7.8, "hole_masses_by_direction_mₑ": {"at 5° from a": 4.0, "along b": 12, "at 5° from the normal to the ab plane": 21}, "hole_density_of_states_mass_mₑ": 4.0, "effective_density_of_valence_states_at_300_K_per_cm3": 2e+20, "valence_top_at": "Γ", "distance_to_the_next_valence_band_of_its_spin_eV": 0.99, "distance_to_the_valence_top_of_the_other_spin_eV": 1.77}, "ground_state": {"method": "r²SCAN+U+rVV10", "program": "dft", "energy_above_hull_meV_per_atom": 29, "magnetic_order": "ferromagnetic", "kind_of_order_is_decided_in_this_method": false}, "notes_on_the_results": {"notes": ["Electrons, whose edge lies at a point near k = (0.01, 0.51, −0.49): 2.52 mₑ along b, 5.78 along c and 170 normal to the bc plane, with a harmonic mean of 5.21. Their density-of-states mass, that of one band with both spins which would hold as many carriers as all their valleys do, is 4.16 mₑ. At the edge's own wavevector, the next band of its spin lies 3.62 eV higher. Among the states within 0.1 eV of the edge, that vertical distance falls to about 2.09 eV. The other spin's edge lies about 1.81 eV higher.", "The gap of these bands, 1.37 eV, is well under HSE06's, 2.92, but HSE06 can overstate the gaps of such compounds, so either may be the nearer.", "The remaining notes are on the crystal's structure and ground state.", "The crystal's relaxation began in space group R-3m with 15 atoms in the primitive cell, and didn't keep that symmetry.", "The magnetic order is undecided, since the lowest states are too close to rank with confidence. The spins lie 8.4 Å or more apart and hardly couple, so they would be paramagnetic at all but the lowest temperatures.", "The gap depends on the order: in r²SCAN+U+rVV10 and on the same k-points, another state, with opposed spins and no net moment, has a gap that is 0.05 eV wider."], "on_the_method": {"known_error": "We have no test on magnets or on bands as narrow as its electrons' and holes', whose masses depend strongly on the functional and the U, and whose real carriers often hop as small polarons."}}, "run_times": {"this_property": ["r²SCAN+U+rVV10 single point with band energies, 5 runs (15 atoms, 100 k-points, spin-polarised): from 21 s (bands at 1 k-point) to 2.1 min (bands at 320 k-points) on 16 vCPUs (Intel Xeon), summing to 6.5 min.", "BoltzTraP2, band interpolation and Boltzmann transport (15 atoms, 2 bands, 260 irreducible k-points): 3 s on 4 vCPUs (AMD EPYC).", "Together these used 1.7 vCPU-hours."]}}